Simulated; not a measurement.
{"formula": "Ti4GeSi3", "space_group": "P2_1/m", "property": "a calculation that gave no result", "of": {"calculation": "a search for hops in a learned potential", "settings": {"ion": "Ti", "by": "interstitial"}}, "method": {"name": "a search for hops in a learned potential, for the crystal as relaxed in r²SCAN", "program": "UPET 0.3.1, and the DFT code"}, "structure": {"cell": {"a": 5.018, "b": 3.649, "c": 13.133, "beta": 90.07}, "sites": [["Ti", "2e", 0.1252, 0.25, 0.0842], ["Ti", "2e", 0.1288, 0.25, 0.5871], ["Ti", "2e", 0.3662, 0.25, 0.8399], ["Ti", "2e", 0.3715, 0.25, 0.3413], ["Ge", "2e", 0.847, 0.25, 0.7737], ["Si", "2e", 0.6423, 0.25, 0.0223], ["Si", "2e", 0.6446, 0.25, 0.5214], ["Si", "2e", 0.8465, 0.25, 0.2735]], "relaxed_in": "r²SCAN", "starting_structure": "an ordered model of a disordered alloy, made by putting other elements into a structure from the Materials Project or the Crystallography Open Database and relaxing it with the learned potential PET-OMat"}, "ground_state": {"method": "r²SCAN", "program": "dft", "energy_above_hull_meV_per_atom": 14, "magnetic_order": "none"}, "notes_on_the_results": {"notes": ["No barrier is given for interstitial Ti, since the search in the learned potential failed to reach the saddle of a hop that may decide the barrier, and a second search, in PET-OMat, gave no sound path either. So DFT had no sound path to calculate. The search ran in the learned potential PET-MAD, in a supercell of 64 atoms that repeats every 8.9 Å, with the crystal's lattice held. The interstitial and its saddles were then relaxed again in a cell of 256 atoms (16.5 Å), whose energies are given. The interstitial can rest in several forms. Form A is at (0.02, 0.52, 0.56), with 1 Ti at 1.96 Å and 3 Si at 2.39 to 2.48 Å. Form B, which is 0.05 eV lower, is at (0.29, 0.75, 0.02), with 3 Si at 2.38 to 2.54 Å and 4 Ti at 2.51 to 2.67 Å (1 atom of Si has moved 1.8 Å). Form C, which is 0.12 eV higher, is at (0.52, 0.02, 0.68), with 1 Ti at 1.95 Å, 2 Si at 2.38 to 2.47 Å and 1 Ge at 2.44 Å. Form D, which is 0.07 eV higher, is at (0.25, 0.75, 0.28), with 1 Ge at 2.41 Å and 4 Ti at 2.42 to 2.65 Å (1 atom of Ge has moved 1.6 Å). Energies are counted from the interstitial's lowest form. The interstitial's lowest hops are one from form A to form C, in which 2 atoms move together, by 2.49 and 1.16 Å, with its saddle at 0.35 eV; another from form A to form C, in which 2 atoms move together, by 2.49 and 1.16 Å, at 0.36 eV; one from form A to form C, in which 2 atoms move together, by 3.54 and 1.16 Å, at 0.48 eV; one from form A to form A, in which 2 atoms move together, by 3.53 and 1.17 Å, at 0.48 eV; another from form A to form C, in which 2 atoms move together, by 3.54 and 1.16 Å, at 0.48 eV. Of 40 candidate hops, 20 were followed to a saddle. As the potential relaxes them, without DFT, the hops that it followed to a saddle cross the crystal along b at 0.48 eV, which is at best an upper limit. That figure doesn't count as a value. Halfway along, and roughly relaxed by the potential in the smaller cell, one hop whose saddle wasn't reached lies at 0.22 eV. The search broke down there, so that is no result. Its band had its highest image at 34.88 eV when given up, which is no result either. The search was then repeated with PET-OMat as the potential. As the potential relaxes them, without DFT, the hops that it followed to a saddle cross the crystal along b at 0.34 eV, which is at best an upper limit. That figure doesn't count as a value. As the potential relaxes it, a form of the interstitial has equivalent places 0.6 Å apart, which the search counts as one. No saddle was sought for the step between them, so if the path needs that step, the barrier may be higher. Halfway along, and roughly relaxed by the potential in the smaller cell, one hop whose saddle wasn't reached lies at 0.24 eV. The search broke down there, so that is no result. Its band had its highest image at 39.81 eV when given up, which is no result either. Every barrier, place, length and energy here, but the perfect crystal's, comes from structures that the learned potential relaxed and DFT didn't. Fixed settings of the search for hops, unless a run says otherwise: BFGS relaxes the defect's forms to 0.015 eV/Å or for 150 steps, whichever comes first. A band starts with 5 to 9 images between its ends, and has springs of 1 eV/Å² and the improved tangent. FIRE moves it to 0.3 eV/Å or for 25 steps, and then, with its top image climbing and looser limits for the others, to 0.04 eV/Å or for 80 steps. A band that passes a resting place is split there. A top image that hasn't settled is then moved on its own, by BFGS. A hop is given up if its ends relax to other places, if over 0.12 eV/Å is left on its top image, or if an atom jumps over 2.2 Å between images. In a larger cell BFGS relaxes each form and saddle to 0.01 eV/Å or for 110 steps, with a saddle kept from moving along its band. Any band still running 120 minutes into the search is stopped, and so is any relaxation at 180 minutes. Within one search, any second potential only recalculates the energies, with no atom moved, and its figures aren't given here."]}, "run_times": {"this_calculation": ["The learned potential PET-MAD, relaxations and nudged elastic bands for an interstitial's hops (65 atoms, at least 20 paths, minima and saddles relaxed again with 257 atoms): 64 min on 16 vCPUs (Intel Xeon).", "The learned potential PET-OMat, relaxations and nudged elastic bands for an interstitial's hops (65 atoms, at least 13 paths, minima and saddles relaxed again with 257 atoms): 45 min on 16 vCPUs (Intel Xeon).", "Together these used 29 vCPU-hours."]}}